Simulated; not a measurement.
{"molecule": "SnMe2(OMe)2", "what": "The cross section and rate for the ionisation of dimethoxodimethyltin by electrons, with its polarisability, in the gas", "formula": "C4H12O2Sn", "ligands": {"Me": "methyl", "OMe": "methoxo"}, "about": "Each species is calculated as one molecule in vacuum, in its lowest form found. Molecules are chosen to fill series, and some have never been made.", "series": ["The ions of MMe2(OMe)2, in the gas", "The ions of SnMe2X2, in the gas", "The ions of SnMeₙ(OMe)2, in the gas", "The ions of SnMe₄₋ₙ(OMe)ₙ, in the gas", "The ions of SnMe2(OMe)ₙ, in the gas"], "method": {"structure": "The lowest form found of the neutral, a singlet, from starts that the learned potential OrbMol-v2 proposed. It was relaxed in ωB97X-D3(BJ), in PySCF.", "cross_section": "The binary-encounter-Bethe (BEB) model of Kim and Rudd (Phys. Rev. A 50, 3954), a formula with no fitted constant, on the binding and kinetic energies of Hartree–Fock orbitals from PySCF 2.15.1. Those are in def2-TZVP. The level with the largest share (35%) of the orbital that ωB97X-D3(BJ)'s ion lacks is moved to ωB97M-V's vertical ionisation energy, as is any that lies above that, and the others keep Hartree–Fock's energies, which are often too deep. The rates depend strongly on those levels, so they're rougher than the peak. It's the total over all the ions that a collision gives, but leaves out excitation followed by autoionisation. Orbitals of like energies are listed together. Atoms beyond Ne have that basis uncontracted, and SBKJC core potentials, after Huo and Kim (Chem. Phys. Lett. 319, 576). Ionisation from those cores is left out.", "on_G₀W₀'s_levels": "The same sum, on ωB97X-D3(BJ)'s orbitals in that basis, with their binding energies from PySCF's G₀W₀ (density-fitted, by analytic continuation), and with no level moved. Each estimates a band of the photoelectron spectrum, without spin–orbit coupling, though beyond about 20 eV a real band often breaks up into satellites. Levels that DFT puts deeper than 40 eV only keep DFT's energies, and are marked so. A level's make-up is Löwdin's, in the free atoms' orbitals.", "dipole_and_polarisability": "ωB97M-V without its VV10 term, in PySCF, with all electrons in x2c-TZVPPall and diffuse functions. The polarisability is the electronic part alone, from the dipole in small static fields."}, "checks_against_measurements": ["On 13 measured peak cross sections of main-group molecules (etchants, CO2 and halides of Si, Ga, Ge and Sn), BEB on Hartree–Fock's levels is off by a mean of 1.54 Å² (20.6%), and it misses the limits that were set beforehand (20% in values, 50% in their differences, and 85% of those with the right sign). Its mean signed error is -9.8%, and its largest is 3.71 Å². Its differences between related molecules are 38% off, and 10 of the 11 that are clearly not zero have the right sign. On those 13, BEB on G₀W₀'s levels is off by 22.7%, and misses the limits too. On 7 more (alcohols, oxides of nitrogen and C2H2), which are too few to judge, the two are off by 12.5% and 20.6%, or 16.1% and 19.5% with a rough value for SiMe4.", "The rates, and the cross sections away from the peak, aren't checked.", "On 240 measured photoelectron bands up to 20 eV, of 50 small closed-shell molecules with no metal (matched in order), G₀W₀ is off by a mean of 0.24 eV (1.6%) and at most 1.0 eV, which passes the limit of 3% that was set beforehand. On 58 measured first bands of closed shells, many with heavy atoms, G₀W₀ is off by a mean of 0.15 eV (1.3%) and at most 0.5 eV, which passes the limit of 3% that was set beforehand. Radicals' aren't checked.", "On 16 measured polarisabilities (of hydrides, halides, three metallocenes and OsO4), ωB97M-V is off by a mean of 0.31 Å³ (3.6%), which passes the limit of 6% that was set beforehand, as do its trends. It had no case like this one, so this counts as unchecked."], "vertical_ionisation_energy_eV": {"ωB97M-V": 9.53, "PBE0-D3(BJ)": 9.1, "r²SCAN-D4": 8.77, "B2GP-PLYP-D3(BJ)": 9.62, "CCSD(T)": 9.68}, "Hartree–Fock_orbitals_[binding_eV,kinetic_eV,electrons]": [[11.0, 37.0, 2], [11.3, 51.0, 2, "moved to the ionisation energy"], [11.4, 53.1, 2], [12.0, 42.1, 4], [13.9, 36.4, 2], [15.2, 31.3, 2], [15.3, 27.0, 6], [15.9, 36.7, 6], [16.6, 33.2, 4], [18.2, 33.9, 2], [24.2, 41.3, 4], [25.7, 31.9, 4], [35.3, 68.7, 4], [306.0, 436.0, 8], [558.4, 794.5, 4]], "BEB_cross_section_Å²": {"10 eV": 0.0495, "12 eV": 0.407, "15 eV": 1.72, "20 eV": 5.44, "30 eV": 11.3, "50 eV": 16.4, "70 eV": 17.7, "100 eV": 17.5, "200 eV": 14.1, "500 eV": 8.35, "1000 eV": 5.08}, "its_peak": {"eV": 78, "Å²": 17.8}, "BEB_rate_coefficient_for_Maxwellian_electrons_m³_per_s": {"kT = 2 eV": {"value": 2.9e-16, "with_the_methods'_highest_and_lowest_ionisation_energies": [2.8e-16, 3.7e-16]}, "kT = 3 eV": {"value": 2.7e-15, "with_the_methods'_highest_and_lowest_ionisation_energies": [2.6e-15, 3e-15]}, "kT = 5 eV": {"value": 1.9e-14, "with_the_methods'_highest_and_lowest_ionisation_energies": [1.9e-14, 2.1e-14]}, "kT = 10 eV": {"value": 1.1e-13, "with_the_methods'_highest_and_lowest_ionisation_energies": [1.1e-13, 1.1e-13]}}, "on_G₀W₀'s_levels": {"G₀W₀_levels_[binding_eV,kinetic_eV,electrons,make-up]": [[10.0, 55.6, 4, "74% O 2p"], [10.3, 51.2, 2, "59% O 2p, 22% C 2p"], [10.9, 46.1, 2, "53% O 2p"], [11.2, 31.1, 2, "56% C 2p"], [13.0, 40.3, 2, "43% C 2p, 28% O 2p"], [14.3, 35.0, 2, "48% C 2p, 29% H 1s"], [14.5, 29.0, 6, "55% C 2p, 34% H 1s"], [14.8, 28.7, 2, "54% C 2p, 27% H 1s"], [14.8, 32.2, 2, "52% C 2p, 27% H 1s"], [14.9, 35.8, 2, "43% C 2p, 27% O 2p"], [15.3, 30.3, 2, "49% C 2p, 24% H 1s"], [15.4, 34.1, 2, "42% C 2p, 30% O 2p"], [16.7, 33.1, 2, "33% O 2p, 32% C 2p"], [21.6, 42.9, 4, "38% C 2s, 33% H 1s"], [22.7, 32.5, 4, "52% C 2s, 37% H 1s"], [29.8, 68.5, 4, "64% O 2s"], [280.0, 435.6, 8, "99% C 1s", "DFT's"], [522.0, 793.9, 4, "100% O 1s", "DFT's"]], "BEB_cross_section_Å²": {"10 eV": 0.00867, "12 eV": 0.723, "15 eV": 2.4, "20 eV": 6.92, "30 eV": 13.4, "50 eV": 18.8, "70 eV": 20.0, "100 eV": 19.6, "200 eV": 15.6, "500 eV": 9.18, "1000 eV": 5.57}, "its_peak": {"eV": 76, "Å²": 20.0}, "BEB_rate_coefficient_for_Maxwellian_electrons_m³_per_s": {"kT = 2 eV": 4.1e-16, "kT = 3 eV": 3.6e-15, "kT = 5 eV": 2.5e-14, "kT = 10 eV": 1.3e-13}, "agreement": "Its first level, at 9.94 eV, is 4% above ωB97M-V's vertical ionisation energy. Its peak is 13% above that on Hartree–Fock's levels, and its rate at kT = 3 eV is 34% above theirs."}, "in_ωB97M-V": {"dipole_moment_D": 1.67, "mean_polarisability_Å³": 14.4}, "atoms_in_ωB97X-D3(BJ)_Å": "Sn 0.000 0.000 0.000; C -1.693 -0.247 -1.239; H -2.408 -0.916 -0.740; H -1.404 -0.683 -2.206; H -2.180 0.723 -1.413; C 1.556 1.337 -0.501; H 1.952 1.101 -1.499; H 2.367 1.235 0.233; H 1.191 2.374 -0.495; C 0.151 -2.815 0.738; O 0.913 -1.721 0.273; H -0.309 -2.616 1.725; H -0.662 -3.091 0.038; H 0.811 -3.692 0.843; C 0.131 0.542 2.859; O -0.753 0.447 1.761; H 0.885 1.342 2.724; H 0.673 -0.405 3.043; H -0.450 0.782 3.766", "run_times": ["ωB97X-D3(BJ) relaxations of a neutral species, with its vibrations, and its single points in four functionals and with spin–orbit coupling, and its ions at that structure, its Hartree–Fock orbitals and its dipole in small fields, in PySCF (19 atoms): 879 s on 8 vCPUs (AMD EPYC).", "ωB97X-D3(BJ) single points of a neutral and its cation, with the neutral's Hartree–Fock orbitals and G0W0 levels, in PySCF (19 atoms): 115 s on 8 vCPUs (Intel Xeon)."]}